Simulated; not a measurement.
{"formula": "TiAu", "space_group": "Pmma", "property": "lattice thermal conductivity", "of": {"temperature_K": 300}, "method": {"name": "the phonons' Boltzmann equation with three-phonon, four-phonon and isotope scattering but none by electrons or spins, and wave-like tunnelling between branches, on forces from r²SCAN", "program": "The DFT code, phono3py 4.13 and FourPhonon 1.3, with our own scripts for the force constants", "known_error": "In our test on six metals, against the lattice's part in published calculations that have the electrons' scattering, three came within 15% and three were about 2 to 4 times too high, and four carbides and nitrides that we checked for their high values were 4 to 9 times too high."}, "notes": ["The conductivity is a mean over directions, for the perfect lattice as it is at 0 K, whether or not that survives to this temperature.", "The force constants were fitted to the forces in 90 randomly displaced supercells, without the long-range forces of Born charges, which need a gap.", "The forces are those of its antiferromagnetic order at 0 K. Heat that the spins carry is left out, and so is their scattering of phonons.", "In r²SCAN the crystal has no gap, or one of under 0.1 eV. Heat that electrons carry, which is most of a good metal's, is left out, and so is their scattering of phonons. In our test, InAs, InSb and black phosphorus, whose calculated gaps are under 0.1 eV, came within 13% of their measured conductivities. Cu, TiC and θ-TaN came within 15% of the lattice's part in published calculations that have that scattering, but W was 4 times as high. Al was about 2 to 3.5 times as high as published even without it.", "The strongest bonds set the cubic forces' share, which says little of a loosely held atom.", "The carriers' medians are weighted by the heat that each mode carries, and that of the free path needn't be the product of the other two. These medians follow whichever modes still carry the heat, so more scattering can raise them.", "Branches are counted from the lowest at each wavevector.", "The phonons' mesh has 3,549 wavevectors, and a listed mode's share of the heat is that of all its equivalent wavevectors together. The modes nearest Γ also stand for the longer waves that the mesh misses, so their shares, and those of the lowest frequencies, depend on the mesh.", "Tunnelling between branches is in the conductivity, and is left out of the shares of the heat and of the medians. Tunnelling isn't calculated again for any figure in grains, with one isotope or without four-phonon scattering.", "The grains' walls are taken to scatter every phonon.", "The heat capacity and the diffusivity too are the vibrations' alone.", "The supercells' electrons are smeared by 0.2 eV, which weakens any anomaly that comes from the Fermi surface.", "Wavevectors q are in the reciprocal axes of the conventional cell.", "The values leave out spin–orbit coupling.", "The remaining notes are on the crystal's structure and ground state.", "r²SCAN can give a metal moments that are too large, or that the real one lacks, and can choose the wrong order."], "values": {"conductivity_W_per_m_K": 5.5, "conductivity_by_axis_W_per_m_K": {"a": 6.0, "b": 6.3, "c": 4.3}, "isotopically_pure_conductivity_W_per_m_K": 5.6, "conductivity_in_100_nm_grains_W_per_m_K": 3.8, "lattice_thermal_diffusivity_mm2_per_s": 2.4, "isochoric_heat_capacity_MJ_per_m3_K": 2.35, "heat_carriers": {"median_free_path_nm": 24, "median_speed_km_per_s": 2.0, "median_lifetime_ps": 13, "percent_of_heat_capacity_that_carries_half_the_heat": 1.9}, "frequency_below_which_heat_is_carried_cm-1": {"50%": 54, "90%": 170}, "percent_of_heat_by_frequency_cm-1": {"0 to 20": 7, "20 to 40": 27, "40 to 60": 23, "60 to 80": 19, "80 to 100": 6, "100 to 120": 3, "120 to 140": 1, "140 to 160": 2, "160 to 180": 5, "180 to 200": 4, "over 200": 3}, "percent_of_heat_by_branch": {"1": 21, "2": 23, "3": 32, "4": 5, "5": 3, "6": 2, "7 to 12": 15}, "modes_that_carry_the_most_heat": [{"branch": 3, "at": "q = (0, 0, 1/13)", "equivalent_wavevectors": 2, "frequency_cm-1": 23, "speed_km_per_s": 4.3, "lifetime_ps": 140, "percent_of_heat": 3.1}, {"branch": 3, "at": "q = (1/13, 0, 1/13)", "equivalent_wavevectors": 4, "frequency_cm-1": 33, "speed_km_per_s": 4.1, "lifetime_ps": 85, "percent_of_heat": 3.0}, {"branch": 3, "at": "q = (1/13, 0, 0)", "equivalent_wavevectors": 2, "frequency_cm-1": 26, "speed_km_per_s": 4.5, "lifetime_ps": 110, "percent_of_heat": 2.8}, {"branch": 3, "at": "q = (1/13, 1/21, 1/13)", "equivalent_wavevectors": 8, "frequency_cm-1": 39, "speed_km_per_s": 3.9, "lifetime_ps": 36, "percent_of_heat": 2.0}, {"branch": 3, "at": "q = (1/13, 1/21, 0)", "equivalent_wavevectors": 4, "frequency_cm-1": 33, "speed_km_per_s": 4.2, "lifetime_ps": 41, "percent_of_heat": 1.5}, {"branch": 2, "at": "q = (1/13, 0, 1/13)", "equivalent_wavevectors": 4, "frequency_cm-1": 19, "speed_km_per_s": 2.5, "lifetime_ps": 100, "percent_of_heat": 1.4}, {"branch": 3, "at": "q = (0, 1/21, 0)", "equivalent_wavevectors": 2, "frequency_cm-1": 21, "speed_km_per_s": 3.8, "lifetime_ps": 72, "percent_of_heat": 1.3}, {"branch": 3, "at": "q = (0, 1/21, 1/13)", "equivalent_wavevectors": 4, "frequency_cm-1": 32, "speed_km_per_s": 4.0, "lifetime_ps": 37, "percent_of_heat": 1.2}], "heat_capacity_weighted_anharmonic_linewidth_percent_of_frequency": 1.5, "cubic_forces_at_classical_thermal_displacements_percent_of_harmonic": 19, "four_phonon_percent_of_heat_carrying_phonons_scattering": 12, "tunnelling_percent_of_conductivity": 1}, "structure": {"cell": {"a": 4.604, "b": 2.975, "c": 4.924}, "sites": [["Ti", "2e", 0.25, 0, 0.1806], ["Au", "2f", 0.25, 0.5, 0.6762]], "relaxed_in": "r²SCAN", "starting_structure": "a calculated one from the Materials Project"}, "ground_state": {"method": "r²SCAN", "program": "dft", "energy_above_hull_meV_per_atom": 0, "magnetic_order": "antiferromagnetic"}, "notes_on_the_results": {"notes": ["The conductivity would be 19% higher without four-phonon scattering, and 5% lower in the relaxation-time approximation.", "Our own correction for the longest sound waves, which phono3py's mesh samples poorly, gives 9% of the conductivity.", "A separate calculation of its harmonic spectrum, by frozen waves, found no imaginary mode at its own wavevectors."]}, "run_times": {"this_property": ["Drawing of randomly displaced supercells: 1 s on 4 vCPUs (Intel Xeon).", "r²SCAN single point, 94 runs (spin-polarised): from 96 s (24 atoms, 54 k-points) to 16 min (40 atoms, 80 k-points) on 16 vCPUs, summing to 7.0 h.", "phono3py and FourPhonon, phonon Boltzmann transport with three-phonon scattering and randomly sampled four-phonon processes, after a fit of force constants to given forces (4 atoms, 3,549 three-phonon q-points): 5.1 min on 16 vCPUs (Intel Xeon).", "Together these used 113 vCPU-hours."]}}